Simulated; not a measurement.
{"material": "amorphous Ta₅₀Bi₃₀Ti₁₂Nb₈ oxide", "nominal_atomic_percent": {"Bi": 9.55, "Nb": 2.55, "O": 68.15, "Ta": 15.92, "Ti": 3.82}, "how_its_cells_were_made": "The learned potential PET-MAD-S 1.6 cooled 6 melts of about 100 atoms (starting temperature 4000 to 4300 K) at 89 to 95 K/ps, with its pressure corrected to DFT's, to 45% of their starting temperature, and then to 300 K in a few ps. VASP, in r²SCAN+rVV10 without spin, then relaxed each glass's atoms and volume at 0 K. Springs kept the hot anions from pairing. So fast a quench leaves more disorder than a real glass has, and the composition may really crystallise or unmix.", "cell": "Number 4 of 6. One cell's values scatter about the glass's.", "atoms_in_the_cell": {"Bi": 9, "Nb": 3, "O": 69, "Ta": 16, "Ti": 4}, "structure": {"method": "A learned potential's quench, last relaxed in r²SCAN+rVV10 by our DFT code.", "cubic_cell_side_angstrom": 11.246, "positions_angstrom": {"Bi": [[3.72, 2.46, 10.01], [3.79, 9.6, 2.9], [6.23, 6.7, 4.1], [11.22, 4.53, 1.67], [7.69, 10.24, 2.86], [8.66, 9.32, 6.37], [1.78, 7.31, 0.17], [8.93, 1.49, 0.65], [5.17, 4.43, 6.86]], "Nb": [[0.51, 9.11, 4.55], [10.87, 2.4, 6.66], [9.79, 0.14, 8.93]], "O": [[1.7, 1.5, 6.02], [7.02, 2.56, 7.68], [3.71, 10.76, 5.35], [2.4, 5.49, 1.19], [1.58, 1.87, 3.17], [3.4, 8.24, 1.24], [7.72, 10.26, 10.16], [3.15, 4.73, 5.53], [0.82, 5.82, 8.69], [9.06, 0.43, 3.68], [5.82, 9.33, 1.19], [3.33, 3.39, 3.09], [5.64, 4.3, 3.06], [8.39, 0.01, 7.42], [0.04, 8.81, 6.32], [1.64, 8.5, 8.57], [11.19, 2.62, 4.72], [10.94, 0.05, 10.42], [0.41, 10.93, 4.46], [10.44, 4.95, 10.83], [8.84, 1.67, 9.51], [4.66, 1.18, 2.88], [11.11, 0.25, 1.81], [6.23, 1.31, 10.03], [7.71, 3.15, 0.19], [1.89, 1.6, 0.37], [1.29, 4.73, 3.84], [7.04, 0.49, 1.43], [0.23, 6.9, 4.5], [5.16, 6.2, 0.95], [4.98, 9.74, 10.06], [3.7, 6.21, 3.44], [9.69, 5.0, 3.16], [11.12, 6.79, 1.75], [6.73, 7.57, 10.34], [3.01, 11.18, 8.2], [8.61, 7.42, 2.17], [5.4, 8.66, 4.64], [2.36, 10.12, 10.51], [7.33, 8.51, 7.74], [9.15, 2.07, 6.13], [5.46, 3.84, 9.55], [5.4, 0.63, 6.9], [9.03, 9.95, 1.27], [4.42, 9.05, 7.42], [0.51, 9.13, 0.89], [6.99, 10.59, 5.47], [3.72, 7.63, 10.0], [4.32, 0.6, 0.52], [11.04, 0.81, 7.7], [9.49, 7.81, 10.64], [6.64, 2.16, 4.81], [8.37, 7.1, 4.9], [8.19, 4.71, 9.1], [10.27, 8.83, 3.42], [1.8, 6.63, 6.51], [5.85, 6.17, 5.99], [3.82, 5.52, 8.04], [10.46, 3.64, 8.07], [3.42, 2.77, 7.65], [2.42, 10.99, 2.04], [2.24, 8.37, 4.09], [3.92, 2.34, 5.19], [9.96, 6.86, 8.07], [9.73, 9.48, 8.57], [2.13, 3.85, 9.59], [1.11, 3.83, 6.47], [4.02, 3.26, 0.81], [10.06, 2.58, 2.2]], "Ta": [[7.17, 3.11, 9.63], [2.17, 6.21, 4.62], [8.1, 8.6, 9.48], [9.97, 8.35, 1.12], [9.72, 6.76, 3.64], [1.21, 11.03, 0.44], [5.87, 11.13, 11.17], [4.09, 4.9, 1.87], [7.26, 1.26, 6.38], [5.12, 7.91, 0.06], [10.76, 1.19, 3.36], [10.02, 5.19, 9.06], [2.04, 3.07, 4.7], [3.43, 1.04, 6.72], [2.19, 4.66, 7.92], [3.34, 9.37, 8.96]], "Ti": [[3.11, 1.69, 1.9], [0.53, 7.45, 7.63], [5.18, 2.64, 3.79], [5.19, 9.91, 5.98]]}}, "density": {"method": "The volume that VASP's r²SCAN+rVV10 gave after the learned potential's quench.", "known_error": "It was 4% from the measured density (root mean square) in 45 oxide glasses and dense films.", "g_per_cm3": 7.41}, "thermal_conductivity": {"method": "Calculated by the harmonic theory of Allen and Feldman, in r²SCAN+rVV10 without spin, by our plane-wave PAW DFT code. That relaxed the cell's atoms again at its volume, to 0.003 eV/Å, and found its force constants by perturbation theory, at 500 eV and Γ. They were interpolated to 4×4×4 wavevectors, with the long-ranged forces of the Born charges. A mode's diffusivity sums its couplings to the others by the heat flux, and we gave that sum's delta function a Gaussian's standard deviation of 1 meV, which is four spacings of the lower half of the modes. The modes have Bose–Einstein statistics, and the structure is frozen at every temperature. Anharmonicity, the long free paths of sound waves, any electrons' heat and a film's interfaces are left out.", "known_error": "It usually reads low, and it failed its check on films. For about 55 bulk oxide glasses at room temperature, it gave a median 0.8 of the measured value, and 0.65 to 1.1 for eight in ten. About a quarter of those were measured as diffusivities, which we multiplied by our own heat capacities. For 19 oxide and nitride films the median was 0.8 too, but that range was 0.5 to 1.6, and it predicted the changes between one laboratory's films no better than assuming none. In–Zn and In–Ga–Zn oxides read 0.45 to 0.75, and no oxide of Hf or Zr could be checked. Other temperatures are nearly unchecked, and the cold values can be much lower still, as Si₃N₄'s was at 100 K.", "cautions": ["Some of these results are doubtful; see the notes after them."], "at_300_k_w_per_m_k": 0.644, "along_x_y_and_z_at_300_k_w_per_m_k": [0.656, 0.637, 0.639], "by_temperature_w_per_m_k": {"100 K": 0.323, "150 K": 0.441, "200 K": 0.53, "250 K": 0.596, "300 K": 0.644, "400 K": 0.706, "500 K": 0.742, "600 K": 0.763}, "notes_on_the_results": {"cautions": ["In this cell, some interpolated modes away from Γ are imaginary, and are left out."]}}, "dielectric_response": {"method": "Perturbation theory in r²SCAN+rVV10 by our DFT code, on a shifted 2×2×2 mesh, with the ions' part from the harmonic modes at Γ. One soft mode can dominate that part in a cell.", "known_error": "These weren't themselves checked against measurements. In 356 oxide cells both constants were a median 2% above those of a method in VASP, whose static constant erred by about 25% against measured oxides. That one was 1.6 to 1.8 times too high for five of nine films with much La or Zr, and only 0.4 to 0.6 of the four highest measured constants, those of Nb₂O₅, SrTa₂O₆, LaLuO₃ and a bismuth borate.", "electronic_dielectric_constant": 4.79, "static_dielectric_constant": 30.3, "mean_born_charges_e": {"Bi": 4.41, "Nb": 5.84, "O": -2.58, "Ta": 6.32, "Ti": 4.92}}, "run_times": ["r²SCAN+rVV10 relaxation, perturbation theory with a field and Allen–Feldman sums in our DFT code (101 atoms): 651 s on 16 vCPUs (AMD EPYC)."]}